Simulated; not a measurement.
{"formula": "C11H16Cl4", "space_group": "P2_1", "property": "orbital make-up of the electronic states", "method": {"name": "r²SCAN+rVV10, with Löwdin's projections of the states", "program": "our DFT code", "known_error": "In our tests on 61 crystals, our DFT code and VASP agreed within 0.05 eV on a centre and 1 point on a share nine times in ten, but another choice of orbitals often changes a share by 10 to 60% of itself, and typically moves a centre by 0.1 eV, or by 0.3 for an early metal's d and 0.7 for a metal's p."}, "notes": ["Our DFT code projects the states on free atoms' orbitals, made orthogonal by Löwdin's method, and our own script averages over energy, so counts and shares are approximate.", "A shell's centre is the mean energy of the middle 80% of its filled states, over all its element's atoms, and its marks are the means around their 10% and 90% points. Its count includes its share of the bonds, so a formally empty shell has one too.", "Energies are from the valence-band top, and states are counted down to −12 eV, or −17 for C 2p and Cl 3p. A shell may have gaps between its marks, so its centre is a mean and needn't be a level. Weight in a distant band can pull a mark far out, and the centre too.", "The shares of the highest filled and the lowest empty state are means over any states that are degenerate with them. Those within 0.3 eV can differ, since a flatter band nearby can outweigh that state.", "The remaining notes are on the crystal's structure and ground state.", "In a crystal of molecules, the gap in r²SCAN+rVV10 was typically 35 to 45% narrower than by G₀W₀ in our tests."], "caution": "Some of these results are doubtful; see the notes after them.", "values": {"filled_shells": {"C 2p": {"electrons_per_atom": 3.1, "centre_eV": null, "lower_mark_eV": null, "upper_mark_eV": -1.5}, "H 1s": {"electrons_per_atom": 0.7, "centre_eV": -4.52, "lower_mark_eV": -8.7, "upper_mark_eV": -1.9}, "Cl 3p": {"electrons_per_atom": 5.1, "centre_eV": -2.85, "lower_mark_eV": -6.7, "upper_mark_eV": -1.4}}, "shares_within_0.3_eV_of_the_valence_band_top_percent": {"C 2p": 80, "H 1s": 13, "Cl 3p": 5, "the rest": 2}, "shares_within_0.3_eV_of_the_conduction_band_bottom_percent": {"Cl 3p": 41, "C 2p": 16, "H 1s": 2, "the rest": 41}, "shares_of_the_highest_filled_state_percent": {"C 2p": 81, "H 1s": 13, "Cl 3p": 4, "the rest": 2}, "shares_of_the_lowest_empty_state_percent": {"Cl 3p": 40, "C 2p": 14, "H 1s": 2, "the rest": 43}}, "structure": {"cell": {"a": 6.524, "b": 9.999, "c": 9.733, "beta": 95.9}, "sites": [["C", "2a", 0.0317, 0.0002, 0.481], ["C", "2a", 0.0863, 0, 0.3347], ["C", "2a", 0.0774, 0.8708, 0.2557], ["C", "2a", 0.1536, 0.1117, 0.2792], ["C", "2a", 0.198, 0.5013, 0.501], ["C", "2a", 0.2001, 0.9922, 0.0533], ["C", "2a", 0.2241, 0.1216, 0.1385], ["C", "2a", 0.2292, 0.8695, 0.1468], ["C", "2a", 0.3067, 0.1173, 0.8458], ["C", "2a", 0.3008, 0.8678, 0.8426], ["C", "2a", 0.3343, 0.9914, 0.9325], ["H", "2a", 0.079, 0.3544, 0.7938], ["H", "2a", 0.0416, 0.989, 0.0021], ["H", "2a", 0.0955, 0.9118, 0.5365], ["H", "2a", 0.0957, 0.0889, 0.5355], ["H", "2a", 0.1443, 0.1251, 0.8056], ["H", "2a", 0.1389, 0.8639, 0.8003], ["H", "2a", 0.1098, 0.7871, 0.3273], ["H", "2a", 0.1646, 0.203, 0.3401], ["H", "2a", 0.1425, 0.2042, 0.0825], ["H", "2a", 0.2093, 0.7773, 0.0867], ["H", "2a", 0.3498, 0.2073, 0.9048], ["H", "2a", 0.3372, 0.7755, 0.8991], ["H", "2a", 0.3989, 0.112, 0.7586], ["H", "2a", 0.3957, 0.8733, 0.7568], ["H", "2a", 0.3867, 0.1518, 0.1504], ["H", "2a", 0.3866, 0.8695, 0.1976], ["Cl", "2a", 0.2306, 0.5024, 0.3193], ["Cl", "2a", 0.3204, 0.6458, 0.5778], ["Cl", "2a", 0.3277, 0.3566, 0.5739], ["Cl", "2a", 0.3887, 0.4885, -0.0048]], "relaxed_in": "r²SCAN+rVV10", "starting_structure": "a measured one from the Crystallography Open Database"}, "ground_state": {"method": "r²SCAN+rVV10", "program": "our DFT code", "energy_above_hull_meV_per_atom": 109, "magnetic_order": "none"}, "notes_on_the_results": {"notes": ["Part of C 2p lies far down, among the s bands, which pull its lower mark down to −11.2 eV, and can pull its centre too, which comes out at −4.94 eV, so neither is given as a value.", "The rest of the states lies in shells that aren't named, such as most elements' outer s, or in no orbital, as between the atoms. At the conduction-band bottom it is so large that the named shells are a poor description.", "The remaining notes are on the crystal's structure and ground state.", "Its volume ends 9% smaller and its cell's c ends 9% shorter than in the measured structure from which it began. The calculation leaves out thermal and zero-point expansion."]}, "run_times": {"this_property": ["Our DFT code, r²SCAN+rVV10 single point with density of states (62 atoms, 36 k-points, 324-point k-mesh for the density of states): 2.8 min on 16 vCPUs (AMD EPYC)."]}}